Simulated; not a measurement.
{"formula": "Ag2TiF6", "space_group": "P4_2/mnm", "property": "band gap", "method": {"name": "HSE06, without phonons or spin–orbit coupling, but for the values that name the coupling", "program": "dft", "known_error": "In our tests on ten ionic halides to which it gave 4 to 6 eV, HSE06 was 1.1 to 2.6 eV narrower than the measured band gap."}, "structure": {"cell": {"a": 5.188, "c": 10.321}, "sites": [["Ag", "4e", 0, 0, 0.3406], ["Ti", "2a", 0, 0, 0], ["F", "4f", 0.2548, 0.2548, 0], ["F", "8j", 0.3226, 0.3226, 0.3683]], "relaxed_in": "r²SCAN", "starting_structure": "a calculated one from the Alexandria database"}, "values": {"band_gap_eV": 4.22, "gap_type": "direct", "valence_top_at": "Γ", "conduction_bottom_at": "Γ", "least_direct_gap_eV": 4.22, "band_gap_with_spin_orbit_eV": 4.15}, "ground_state": {"method": "r²SCAN", "program": "dft", "energy_above_hull_meV_per_atom": 11, "band_gap_eV": 2.61, "magnetic_order": "none"}, "notes_on_the_results": {"notes": ["The gap with spin–orbit coupling is HSE06's, less the 0.07 eV that the coupling takes from the gap in r²SCAN on this structure.", "The remaining notes are on the crystal's structure and ground state.", "The crystal lies 11 meV per atom above another structure of this formula, one built by analogy with a form of Li₂HfF₆, in space group P-31m."]}, "run_times": {"this_property": ["HSE06 single point with band energies (18 atoms, 75 k-points, bands at 5 k-points): 48 s on 16 vCPUs (AMD EPYC).", "r²SCAN+SOC single point with band energies (18 atoms, 36 k-points, with a search for the band edges over many further k-points): 14 s on 16 vCPUs (AMD EPYC).", "Together these used 17 vCPU-minutes.", "Of these, the runs added for a study of the band edges with spin–orbit coupling (methods run: r²SCAN+SOC) used 3.7 vCPU-minutes.", "A calculation may also rest on runs that weren't added for it."]}}